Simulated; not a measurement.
{"formula": "SbOF", "space_group": "Pnma", "property": "effective masses", "method": {"name": "r²SCAN+rVV10 without spin–orbit coupling or phonons, as the bare bands' conductivity masses, averaged over each edge's carriers at 300 K", "program": "The DFT code and BoltzTraP2 26.3.1", "known_error": "In our tests against HSE06 with spin–orbit coupling, r²SCAN's mean masses were 8% off for the electrons of 12 semiconductors and 13% off for the holes of nine, which were mostly too light."}, "notes": ["A carrier's mass is the harmonic mean over directions.", "The distance to the next band is the least at one k-point, among the states within 0.1 eV of the edge.", "Coordinates of k are in the reciprocal axes of the conventional cell.", "The remaining notes are on the crystal's structure and ground state.", "The gap in r²SCAN+rVV10 is typically 20 to 30% too narrow, by our tests."], "structure": {"cell": {"a": 8.86, "b": 4.074, "c": 5.361}, "sites": [["Sb", "4c", 0.0718, 0.25, 0.2188], ["O", "4c", 0.4426, 0.25, 0.5891], ["F", "4c", 0.2666, 0.25, 0.0428]], "relaxed_in": "r²SCAN+rVV10", "starting_structure": "a measured one from the Crystallography Open Database"}, "values": {"electron_mass_mₑ": 0.85, "electron_masses_by_direction_mₑ": {"along b": 0.62, "along a": 0.76, "along c": 1.7}, "electron_density_of_states_mass_mₑ": 1.5, "effective_density_of_conduction_states_at_300_K_per_cm3": 4.5e+19, "conduction_bottom_at": "near k = (0, 0.45, 0)", "distance_to_the_next_conduction_band_eV": 0.0, "hole_mass_mₑ": 1.1, "hole_masses_by_direction_mₑ": {"along b": 0.7, "along c": 0.86, "along a": 5.7}, "hole_density_of_states_mass_mₑ": 1.6, "effective_density_of_valence_states_at_300_K_per_cm3": 5.1e+19, "valence_top_at": "Γ", "distance_to_the_next_valence_band_eV": 0.0}, "ground_state": {"method": "r²SCAN+rVV10", "program": "dft", "energy_above_hull_meV_per_atom": 0, "magnetic_order": "none"}, "run_times": {"this_property": ["r²SCAN+rVV10 single point with band energies, 6 runs (12 atoms, 48 k-points): from 6 s (bands at 242 k-points) to 16 s (bands at 320 k-points) on 16 vCPUs, summing to 55 s.", "r²SCAN+rVV10 single point with band energies (12 atoms, 48 k-points, bands at 1 k-point): 6 s on 4 vCPUs (AMD EPYC).", "BoltzTraP2, band interpolation and Boltzmann transport (12 atoms, 4 bands, 646 irreducible k-points): 29 s on 4 vCPUs (AMD EPYC).", "Together these used 17 vCPU-minutes."]}}